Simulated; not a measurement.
{"material": "Im-3m Mo(111) on Fm-3m VH₂(111)", "family": "joints between two conductors", "design": {"substrate": "VH2", "film": "Mo", "fit": 1}, "method": "One abrupt interface between two stoichiometric slabs in vacuum, at 0 K, with the film strained to the substrate. Indices are on the axes of each space group's standard setting. Each crystal was relaxed beforehand in r²SCAN+rVV10 in VASP. The learned potential PET-MAD ranked its faces and endings, and with D3 chose the arrangement, and but for magnetic metals and some other magnets set the film's thinning and inner displacements and each slab's far face, which DFT holds as they are. r²SCAN+rVV10 in our DFT code (PAW, 480 eV, dipole correction) relaxed up to 6 Å on each side of the interface, and the same atoms of each slab alone, for up to three pairs of endings. The values are those of the pair with the highest work of separation less the cost of its two cuts, which is the potential's less what the bare slabs gain in DFT.", "check_against_measurements": {"summary": "The works were compared with published values for 30 pairs. The 6 pairs of solid elements, whose values rest on estimated surface energies, were 0.27 J/m² off (root mean square), but the 24 of a metal on a carbide, nitride or boride, mostly measured as liquid drops and then raised by 28% (the median by which the solid metals' calculated surface energies exceed their liquids' measured surface tensions), were 1.3 J/m² too high on average, and their differences hardly beat predicting none (1.15 against 1.26 J/m²). The work functions of 41 faces, nearly all of elements, were 0.31 eV off, and 0.11 eV too low on average. Works between other compounds, and the distance, are unchecked. About a fifth of the library was added after this comparison: most of its magnets, ordered alloys and semimetals, every crystal of over 24 atoms, and those with Pr, Nd or a noble gas.", "properties": {"work of separation": {"bar": "missed, with an error in a change of 1.18 J/m², against a bar of 0.45 and 1.44 for predicting no change", "least_change_taken_as_resolved": "1.45 J/m²"}, "contact potential": {"bar": "missed, with an error in a change of 0.41 eV, against a bar of 0.30 and 0.82 for predicting no change", "least_change_taken_as_resolved": "0.45 eV"}}}, "warnings": ["VH₂ is taken to have no magnetic order, and so has no spin here, whether or not r²SCAN would give it a moment.", "Nothing tests how far the two crystals would react in time, or whether this interface could be grown. Other faces, endings or oxygen contents can give very different values."], "substrate": {"formula": "VH2", "space_group": "Fm-3m", "lattice_lengths_A": [4.182, 4.182, 4.182], "face": "(111)", "cells_in_the_ending": 1, "outer_planes_before_relaxing": "H, V at 0.6 Å, H at 1.2 Å, H at 2.4 Å", "on_the_relaxed_bare_face": "each element's outermost atom lies at a depth of 0.0 Å for H and 0.8 Å for V", "bare_work_function_eV": 4.54}, "film": {"formula": "Mo", "space_group": "Im-3m", "lattice_lengths_A": [3.149, 3.149, 3.149], "face": "(111)", "cells_in_the_ending": 1, "outer_planes_before_relaxing": "Mo, Mo at 0.9 Å, Mo at 1.8 Å, Mo at 2.7 Å", "note": "The lattice lengths are the unstrained crystal's, and the bare levels the strained film's.", "bare_work_function_eV": 4.0}, "fit": "3 cells of Mo(111) on 7 of VH₂(111), with [1-21] along [2-31], in 53.0 Å² and 123 atoms; the film is strained by +1.4% and +1.4% in the plane and −0.9% along its normal", "values": {"work_of_separation_J_per_m2": 3.04, "shortest_distance_across_A": 1.86, "contact_potential_eV": -0.54}, "standard_errors": {}, "definitions": {"work_of_separation_J_per_m2": "The energy to part the interface into two relaxed slabs, with the film still strained.", "shortest_distance_across_A": "The shortest distance between an atom of the substrate and one of the film.", "contact_potential_eV": "The film's work function less the substrate's, on the bare faces that join."}, "search": ["the learned potential PET-MAD, with D3's dispersion, relaxed 32 placings, and has a work of separation of 3.65 J/m² for this one", "VH₂ ends, before relaxing and in one cell of its face, in H, V at 0.6 Å, H at 1.2 Å, H at 2.4 Å"], "other_endings": [], "bonding": "shortest distance across 1.86 Å (Mo–H, the film's atom first); contacts within 1.17 times their covalent radii and 0.7 Å of both atoms' shortest: Mo–H 13.2 per nm² at 1.86–2.16 Å, Mo–V 7.5 per nm² at 2.46–2.62 Å", "structure": {"cell_A": [[-1.478, 7.682, 0.0], [-5.914, -5.122, 0.0], [0.0, 0.0, 33.6]], "symbols": "H V H H V H H V H H V H H V H H V H H V H H V H H V H H V H H V H H V H H V H H V H H V H H V H H V H H V H H V H H V H H V H H V H H V H H V H H V H H V H H V H H V H Mo Mo Mo Mo Mo Mo Mo Mo Mo Mo Mo Mo Mo Mo Mo Mo Mo Mo Mo Mo Mo Mo Mo Mo Mo Mo Mo Mo Mo Mo Mo Mo Mo Mo Mo Mo Mo Mo Mo", "substrate_atoms": 84, "positions_from_the_learned_potential_A": [[-4.44, -0.86, 6.65], [-4.43, -2.57, 7.42], [-2.96, -1.72, 7.94], [-4.44, -2.56, 9.16], [-2.96, -1.71, 9.77], [-4.44, -0.86, 10.36], [-2.97, -1.7, 11.57], [-4.44, -0.84, 12.18], [-4.44, -2.56, 12.77], [-4.41, -0.79, 13.95], [-4.44, -2.49, 14.62], [-3.09, -1.56, 15.5], [-5.91, 1.7, 6.65], [-5.91, -0.01, 7.42], [-4.44, 0.84, 7.94], [-5.92, -0.0, 9.16], [-4.44, 0.85, 9.77], [-5.92, 1.7, 10.36], [-4.42, 0.85, 11.57], [-5.89, 1.69, 12.15], [-5.92, -0.01, 12.77], [-5.86, 1.64, 13.96], [-5.98, -0.04, 14.62], [-4.42, 0.84, 15.07], [-2.96, 1.7, 6.65], [-2.96, -0.01, 7.42], [-1.48, 0.84, 7.94], [-2.96, -0.0, 9.16], [-1.48, 0.85, 9.77], [-2.96, 1.7, 10.36], [-1.47, 0.86, 11.57], [-2.96, 1.73, 12.15], [-2.96, 0.02, 12.72], [-2.94, 1.77, 13.97], [-2.84, 0.12, 14.54], [-1.29, 0.88, 15.49], [-4.44, 4.26, 6.65], [-4.43, 2.55, 7.42], [-2.96, 3.41, 7.94], [-4.44, 2.56, 9.16], [-2.96, 3.41, 9.77], [-4.44, 4.27, 10.36], [-2.96, 3.43, 11.57], [-4.46, 4.26, 12.15], [-4.44, 2.56, 12.76], [-4.51, 4.26, 13.96], [-4.44, 2.54, 15.75], [-2.98, 3.43, 15.06], [-5.91, -3.42, 6.65], [-1.48, 7.67, 7.42], [-5.92, 3.41, 7.94], [-1.48, 7.68, 9.16], [-5.92, 3.41, 9.77], [-5.92, -3.42, 10.36], [-5.92, 3.4, 11.57], [-5.91, -3.42, 12.18], [-7.37, 2.55, 12.72], [-5.87, -3.48, 13.95], [-7.35, 2.4, 14.54], [-5.92, 3.39, 15.07], [-1.48, 4.26, 6.65], [-1.48, 2.55, 7.42], [-5.92, -1.72, 7.94], [-1.48, 2.56, 9.16], [-5.92, -1.71, 9.77], [-1.48, 4.27, 10.36], [-5.92, -1.71, 11.58], [-1.49, 4.26, 12.18], [-1.48, 2.56, 12.77], [-1.56, 4.26, 13.95], [-1.42, 2.52, 14.62], [-5.92, -1.71, 15.34], [-1.48, -0.86, 6.65], [-2.96, 5.11, 7.42], [-1.48, 5.97, 7.94], [-2.96, 5.12, 9.16], [-1.48, 5.97, 9.77], [-1.48, -0.86, 10.36], [-1.48, 5.96, 11.57], [-1.48, -0.85, 12.14], [-2.98, 5.11, 12.72], [-1.48, -0.85, 13.95], [-3.12, 5.17, 14.54], [-1.55, 5.79, 15.5], [-2.47, 4.25, 26.95], [-5.93, -1.72, 26.23], [-1.98, 1.69, 25.53], [-2.47, 4.25, 24.55], [-5.93, -1.72, 23.66], [-1.98, 1.69, 22.78], [-2.48, 4.26, 21.82], [-5.93, -1.72, 20.92], [-2.01, 1.69, 20.02], [-2.46, 4.25, 19.17], [-5.93, -1.72, 18.33], [-2.01, 1.62, 17.34], [-2.34, 4.17, 16.65], [-3.95, -0.02, 26.95], [-1.49, -0.87, 26.23], [-3.46, -2.57, 25.53], [-3.95, -0.01, 24.55], [-1.49, -0.87, 23.66], [-3.46, -2.57, 22.78], [-3.96, -0.01, 21.82], [-1.49, -0.87, 20.9], [-3.45, -2.59, 20.02], [-3.97, -0.02, 19.18], [-1.49, -0.87, 18.22], [-3.38, -2.56, 17.34], [-4.09, -0.09, 16.65], [-5.43, -4.28, 26.95], [-4.45, 2.55, 26.23], [-6.42, 0.84, 25.53], [-5.43, -4.28, 24.55], [-4.45, 2.55, 23.66], [-6.42, 0.84, 22.78], [-5.43, -4.28, 21.82], [-4.45, 2.55, 20.94], [-6.41, 0.86, 20.02], [-5.43, -4.26, 19.18], [-4.45, 2.55, 18.18], [-6.47, 0.9, 17.34], [-5.42, -4.11, 16.65]], "relaxed_positions_A": [[-4.44, -0.86, 6.65], [-4.43, -2.57, 7.42], [-2.96, -1.72, 7.94], [-4.44, -2.56, 9.16], [-2.96, -1.71, 9.77], [-4.44, -0.86, 10.36], [-2.97, -1.7, 11.56], [-4.44, -0.85, 12.19], [-4.44, -2.55, 12.81], [-4.44, -0.77, 13.98], [-4.43, -2.44, 14.69], [-3.03, -1.52, 15.56], [-5.91, 1.7, 6.65], [-5.91, -0.01, 7.42], [-4.44, 0.84, 7.94], [-5.92, -0.0, 9.16], [-4.44, 0.85, 9.77], [-5.92, 1.7, 10.36], [-4.42, 0.85, 11.57], [-5.92, 1.68, 12.15], [-5.93, -0.02, 12.81], [-5.84, 1.65, 14.0], [-6.03, -0.06, 14.68], [-4.46, 0.81, 15.14], [-2.96, 1.7, 6.65], [-2.96, -0.01, 7.42], [-1.48, 0.84, 7.94], [-2.96, -0.0, 9.16], [-1.48, 0.85, 9.77], [-2.96, 1.7, 10.36], [-1.46, 0.85, 11.56], [-2.93, 1.71, 12.15], [-2.95, 0.02, 12.74], [-2.95, 1.8, 14.0], [-2.84, 0.12, 14.57], [-1.28, 0.82, 15.55], [-4.44, 4.26, 6.65], [-4.43, 2.55, 7.42], [-2.96, 3.41, 7.94], [-4.44, 2.56, 9.16], [-2.96, 3.41, 9.77], [-4.44, 4.27, 10.36], [-2.96, 3.43, 11.58], [-4.46, 4.28, 12.15], [-4.44, 2.56, 12.76], [-4.52, 4.24, 14.0], [-4.43, 2.54, 15.66], [-2.93, 3.41, 15.13], [-5.91, -3.42, 6.65], [-1.48, 7.67, 7.42], [-5.92, 3.41, 7.94], [-1.48, 7.68, 9.16], [-5.92, 3.41, 9.77], [-5.92, -3.42, 10.36], [-5.93, 3.4, 11.57], [-5.91, -3.42, 12.19], [-7.38, 2.54, 12.74], [-5.83, -3.46, 13.98], [-7.34, 2.39, 14.57], [-5.93, 3.44, 15.14], [-1.48, 4.26, 6.65], [-1.48, 2.55, 7.42], [-5.92, -1.72, 7.94], [-1.48, 2.56, 9.16], [-5.92, -1.71, 9.77], [-1.48, 4.27, 10.36], [-5.92, -1.71, 11.58], [-1.49, 4.26, 12.19], [-1.46, 2.55, 12.81], [-1.56, 4.22, 13.98], [-1.38, 2.48, 14.68], [-5.92, -1.71, 15.47], [-1.48, -0.86, 6.65], [-2.96, 5.11, 7.42], [-1.48, 5.97, 7.94], [-2.96, 5.12, 9.16], [-1.48, 5.97, 9.77], [-1.48, -0.86, 10.36], [-1.49, 5.96, 11.56], [-1.48, -0.86, 12.12], [-2.98, 5.12, 12.75], [-1.48, -0.85, 13.99], [-3.13, 5.16, 14.57], [-1.61, 5.81, 15.56], [-2.46, 4.25, 27.02], [-5.92, -1.72, 26.3], [-1.97, 1.69, 25.6], [-2.47, 4.25, 24.61], [-5.92, -1.72, 23.73], [-1.98, 1.69, 22.84], [-2.47, 4.26, 21.89], [-5.92, -1.72, 21.0], [-2.0, 1.69, 20.13], [-2.45, 4.25, 19.26], [-5.92, -1.72, 18.39], [-1.99, 1.66, 17.42], [-2.35, 4.22, 16.71], [-3.94, -0.02, 27.02], [-1.48, -0.87, 26.3], [-3.45, -2.58, 25.6], [-3.95, -0.01, 24.61], [-1.48, -0.87, 23.73], [-3.45, -2.57, 22.84], [-3.95, -0.01, 21.89], [-1.48, -0.87, 20.99], [-3.44, -2.59, 20.13], [-3.96, -0.02, 19.26], [-1.48, -0.86, 18.35], [-3.42, -2.57, 17.43], [-4.03, -0.1, 16.71], [-5.42, -4.28, 27.02], [-4.44, 2.55, 26.3], [-6.41, 0.84, 25.6], [-5.42, -4.28, 24.61], [-4.44, 2.55, 23.73], [-6.41, 0.84, 22.84], [-5.43, -4.28, 21.89], [-4.44, 2.55, 21.01], [-6.4, 0.86, 20.13], [-5.42, -4.27, 19.26], [-4.44, 2.55, 18.27], [-6.44, 0.87, 17.42], [-5.45, -4.16, 16.71]], "largest_force_eV_per_A": 0.059}, "run_times": ["structure search with the learned potential PET-MAD and D3 (123 atoms): 172 s on 16 vCPUs (AMD EPYC).", "r²SCAN+rVV10 relaxation of a slab in our DFT code, 3 runs (39 to 123 atoms): 85 to 582 s each on 16 vCPUs (Intel Xeon).", "r²SCAN+rVV10 single point of a slab in our DFT code, 3 runs (39 to 123 atoms): 60 to 418 s each on 16 vCPUs (Intel Xeon)."]}